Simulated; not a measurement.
{"formula": "CoPtO2", "space_group": "R-3m", "property": "a calculation that gave no result", "of": {"calculation": "a search for hops in a learned potential", "settings": {"ion": "O", "by": "interstitial"}}, "method": {"name": "a search for hops in a learned potential, for the crystal as relaxed in r²SCAN+U (U = 2.3 eV on Co)", "program": "UPET 0.3.1, and the DFT code"}, "caution": "The crystal's structure or ground state is in some doubt; see the notes after the results.", "structure": {"cell": {"a": 2.825, "c": 17.808}, "sites": [["Co", "3a", 0, 0, 0], ["Pt", "3b", 0, 0, 0.5], ["O", "6c", 0, 0, 0.3879]], "relaxed_in": "r²SCAN+U (U = 2.3 eV on Co)", "starting_structure": "a calculated one from the Materials Project"}, "ground_state": {"method": "r²SCAN+U", "program": "dft", "energy_above_hull_meV_per_atom": 0, "magnetic_order": "none"}, "notes_on_the_results": {"notes": ["No barrier is given for interstitial O in all three directions, since the search in the learned potential failed to reach the saddle of a hop that may decide the barrier, and a second search, in PET-OMat, gave no sound path either. So DFT had no sound path to calculate. The search ran in the learned potential PET-MAD, in a supercell of 64 atoms that repeats every 8.8 Å, with the crystal's lattice held. The interstitial and its saddles were then relaxed again in a cell of 256 atoms (14.3 Å), whose energies are given. The interstitial is at (0.00, 0.00, 0.17), with 3 Pt at 1.93 Å and 6 O at 2.60 to 2.67 Å. Energies are counted from the interstitial's lowest form. The lowest hop is one of 1.63 Å along ⟨1 −1 0⟩, with its saddle at 1.51 eV. Of 34 candidate hops, 2 were followed to a saddle, and 1 of those proved to be several hops in a row. Halfway along, and roughly relaxed by the potential in the smaller cell, 2 hops whose saddles weren't reached lie at 2.68 eV and 2.98 eV. The search broke down there, so that is no result. Every barrier, place, length and energy here, but the perfect crystal's, comes from structures that the learned potential relaxed and DFT didn't. Fixed settings of the search for hops, unless a run says otherwise: BFGS relaxes the defect's forms to 0.015 eV/Å or for 150 steps, whichever comes first. A band starts with 5 to 9 images between its ends, and has springs of 1 eV/Å² and the improved tangent. FIRE moves it to 0.3 eV/Å or for 25 steps, and then, with its top image climbing and looser limits for the others, to 0.04 eV/Å or for 80 steps. A band that passes a resting place is split there. A top image that hasn't settled is then moved on its own, by BFGS. A hop is given up if its ends relax to other places, if over 0.12 eV/Å is left on its top image, or if an atom jumps over 2.2 Å between images. In a larger cell BFGS relaxes each form and saddle to 0.01 eV/Å or for 110 steps, with a saddle kept from moving along its band. Any band still running 120 minutes into the search is stopped, and so is any relaxation at 180 minutes. Within one search, any second potential only recalculates the energies, with no atom moved, and its figures aren't given here.", "The remaining notes are on the crystal's structure and ground state.", "The crystal comes out as a metal with its U, which suits insulators: a U favours moments, and an order of charges or orbitals that would open a gap can be missed."]}, "run_times": {"this_calculation": ["The learned potential PET-MAD, relaxations and nudged elastic bands for an interstitial's hops (65 atoms, at least 2 paths, minima and saddles relaxed again with 257 atoms): 66 min on 16 vCPUs (AMD EPYC).", "The learned potential PET-OMat, relaxations and nudged elastic bands for an interstitial's hops (65 atoms, at least 5 paths, minima and saddles relaxed again with 257 atoms): 70 min on 16 vCPUs (AMD EPYC).", "Together these used 36 vCPU-hours."]}}